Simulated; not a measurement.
{"formula": "C22H16N6O10Zn", "space_group": "P-1", "property": "spin–orbit splittings at the band edges", "method": {"name": "r²SCAN with spin–orbit coupling", "program": "dft", "known_error": "In our tests on 11 semiconductors with no atom heavier than tellurium, r²SCAN's split-off energies were typically 5% under the measured ones (in Carrier and Wei, arXiv:cond-mat/0403409), while its gaps are usually too narrow, and its spin splittings have had only one test against measurement (Sakano et al., arXiv:1205.3005)."}, "notes": ["The bands, and so the gap, were made self-consistent with spin–orbit coupling, with no atom moved.", "The crystal has an inversion, which with time reversal keeps every level twofold, so no band's spins are split.", "Coordinates of k are in the reciprocal axes of the conventional cell.", "The remaining notes are on the crystal's structure and ground state.", "In a crystal of molecules, the gap in r²SCAN+rVV10 was typically 35 to 45% narrower than by G₀W₀ in our tests."], "values": {"r²SCAN_gap_without_the_coupling_eV": 2.25, "r²SCAN_gap_with_the_coupling_eV": 2.25, "valence_top_at": "near k = (0.04, 0.46, 0)", "conduction_bottom_at": "near k = (0.04, 0.13, −0.46)", "valence_spin_splitting_meV": 0, "valence_spin_splitting_coefficient_α_eV_Å": 0, "conduction_spin_splitting_meV": 0, "conduction_spin_splitting_coefficient_α_eV_Å": 0}, "structure": {"cell": {"a": 6.804, "b": 7.874, "c": 10.198, "alpha": 96.14, "beta": 91.23, "gamma": 94.56}, "sites": [["Zn", "1a", 0, 0, 0], ["C", "2i", 0.0255, 0.8266, 0.2303], ["C", "2i", 0.0261, 0.7241, 0.3333], ["C", "2i", 0.0663, 0.4393, 0.6879], ["C", "2i", 0.1337, 0.9911, 0.2713], ["C", "2i", 0.1433, 0.8234, 0.4471], ["C", "2i", 0.1431, 0.3773, 0.9102], ["C", "2i", 0.1524, 0.4891, 0.8132], ["C", "2i", 0.2072, 0.9926, 0.4001], ["C", "2i", 0.274, 0.254, 0.2484], ["C", "2i", 0.3226, 0.1355, 0.4557], ["C", "2i", 0.3551, 0.2682, 0.376], ["O", "2i", 0.1793, 0.7767, 0.5538], ["O", "2i", 0.2602, 0.9093, 0.9327], ["O", "2i", 0.4091, 0.6886, 0.0827], ["O", "2i", 0.4433, 0.6436, 0.2878], ["O", "2i", 0.4454, 0.1133, 0.7738], ["N", "2i", 0.0535, 0.2173, 0.8893], ["N", "2i", 0.1611, 0.1146, 0.1938], ["N", "2i", 0.4691, 0.7388, 0.1994], ["H", "2i", 0.0733, 0.5278, 0.6133], ["H", "2i", 0.2105, 0.4178, 1.0066], ["H", "2i", 0.2257, 0.6163, 0.8364], ["H", "2i", 0.3024, 0.3588, 0.189], ["H", "2i", 0.3381, 0.8447, 0.9895], ["H", "2i", 0.3476, 0.9864, 0.8856], ["H", "2i", 0.3851, 0.1449, 0.5553], ["H", "2i", 0.4456, 0.3839, 0.4115]], "relaxed_in": "r²SCAN+rVV10", "starting_structure": "a measured one from the Crystallography Open Database"}, "ground_state": {"method": "r²SCAN+rVV10", "program": "dft", "energy_above_hull_meV_per_atom": 372, "magnetic_order": "none"}, "notes_on_the_results": {"notes": ["Without the coupling, neither edge is a threefold level that lies clear of the other bands, so no split-off energy is given.", "The remaining notes are on the crystal's structure and ground state.", "Its volume ends 7% smaller than in the measured structure from which it began. The calculation leaves out thermal and zero-point expansion."]}, "run_times": {"this_property": ["r²SCAN single point, 2 runs (55 atoms): 5 s (18 k-points) and 11 s (72 k-points) on 16 vCPUs (AMD EPYC).", "r²SCAN single point with band energies, 3 runs (55 atoms, 18 k-points): from 6 s (bands at 15 k-points) to 13 s (bands at 89 k-points) on 16 vCPUs (AMD EPYC), summing to 31 s.", "r²SCAN+SOC single point with band energies (55 atoms, 18 k-points, with a search for the band edges over many further k-points): 17 s on 16 vCPUs (AMD EPYC).", "Together these used 17 vCPU-minutes."]}}